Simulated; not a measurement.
{"formula": "K3Cr(O2)4", "space_group": "I-42m", "property": "band gap and magnetic moments under pressure", "method": {"name": "r²SCAN, from cells of slightly less and more volume with the shape and atoms relaxed, at 0 K", "program": "dft", "known_error": "In our tests of r²SCAN on nine mostly stiff crystals without moments, the gap's dE/d ln V was on average 1.0 eV from the measured one and its dE/dP 7 meV per GPa, though a soft crystal's error per GPa can be many times that, and those tests say nothing of a magnet's slopes."}, "notes": ["The remaining notes are on the crystal's structure and ground state.", "r²SCAN can choose the wrong magnetic order, or give one to a crystal that really has none."], "caution": "Some of these results are doubtful; see the notes after them.", "structure": {"cell": {"a": 6.698, "c": 7.547}, "sites": [["K", "2a", 0, 0, 0], ["K", "4d", 0, 0.5, 0.25], ["Cr", "2b", 0, 0, 0.5], ["O", "8i", 0.1335, 0.1335, 0.3183], ["O", "8i", 0.2055, 0.2055, 0.485]], "relaxed_in": "r²SCAN", "starting_structure": "a measured one from the Crystallography Open Database"}, "values": {"gap_slope_with_pressure_meV_per_GPa": 4.5, "gap_slope_with_log_volume_eV": -0.18, "least_direct_gap_slope_with_log_volume_eV": -0.94, "log_moment_slope_with_log_volume": 0.28, "hydrostatic_bulk_modulus_GPa": 39.4}, "ground_state": {"method": "r²SCAN", "program": "dft", "energy_above_hull_meV_per_atom": 220, "band_gap_eV": 2.49, "magnetic_order": "ferromagnetic", "kind_of_order_is_decided_in_this_method": false}, "notes_on_the_results": {"notes": ["With 2% less and more volume (steps of 0.02 in ln V), and the shape and atoms relaxed, in the same magnetic order, the pressure changes by +0.84 and −0.74 GPa, which is a bulk modulus of 39.4 GPa. Each 1% of volume changes a by 0.26% and c by 0.49%.", "The r²SCAN gap changes by +3 meV when squeezed and by −4 meV when stretched, so dE/d ln V is −0.18 eV and dE/dP is 4.5 meV per GPa.", "The least direct gap changes by +19 meV when squeezed and by −19 meV when stretched, so its dE/d ln V is −0.94 eV and its dE/dP is 23.8 meV per GPa.", "The integral of the spin density's size, which is 0.14 μB per atom, changes by −0.56% when squeezed and by +0.55% when stretched, so d ln m/d ln V is 0.28. The net moment doesn't change.", "A slope of under 1 eV in the volume is within the method's error, so even its sign is unsure.", "The remaining notes are on the crystal's structure and ground state.", "The magnetic order is undecided, since the lowest states are too close to rank with confidence.", "The gap depends on the order: in r²SCAN and on the same k-points, another state, with opposed spins and no net moment, has a gap that is 0.07 eV wider.", "Without a U, the gap in r²SCAN of a compound with moments on an open d shell can be several times too narrow."]}, "run_times": {"this_property": ["r²SCAN relaxation in a fixed cell, 5 runs (12 atoms, 6×6×6 k-mesh, spin-polarised): from 10 s (2 steps) to 19 s (4 steps) on 16 vCPUs (AMD EPYC), summing to 65 s.", "r²SCAN single point with band energies, 3 runs (12 atoms, 6×6×6 k-mesh, bands at 37 k-points, spin-polarised): 10 to 12 s each on 16 vCPUs (AMD EPYC), summing to 32 s.", "Together these used 26 vCPU-minutes."]}}